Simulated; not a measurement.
{"film": "CuAl", "face": "η₂-CuAl(001)", "precursor": "[Cu(iPr-amd)]2", "co_reactants": ["Al(CH3)3"], "abbreviations": {"HiPr-amd": "N,N'-diisopropylacetamidine, C8H18N2", "iPr-amd": "N,N'-diisopropylacetamidinate, C8H17N2"}, "about": "A calculated cycle of thermal atomic layer deposition (ALD), in growth on one face of the film itself, so it says nothing of nucleation on another material. Its values are calculated, and use a measurement only where they say so. The precursor and the process may never have been tried, and volatility wasn't calculated. * marks an adsorbed species, (g) a gas and (s) a solid. Formulas show which atoms are joined, and no multiple bonds.", "caveat": "In rev-vdW-DF2's tests of this slab with Cl, CO and an adatom, a finer k-mesh than the energies' moved an energy of adsorption by up to 0.02 eV (1.6%), a wider cell (where the site was the same) by 0.01 eV (1.1%), and more held layers by 0.05 eV (3.6%), where the percentages are of those energies' mean size. The film is taken to be this form of the crystal, though it may grow in another, or be amorphous.", "series": ["Thermal ALD on η₂-CuAl(001) with Al(CH3)3, in which the metal's precursor changes", "Thermal ALD on η₂-CuAl(001) from [Cu(iPr-amd)]2, in which the co-reactant changes", "Thermal ALD from [Cu(iPr-amd)]2 and Al(CH3)3, in which the film or its face changes"], "conditions": "[Cu(iPr-amd)]2 at 10 Pa for 2 s, then Al(CH3)3 at 100 Pa for 10 s, each followed by 5 s in vacuum. Single Cu(iPr-amd) units are in equilibrium with larger molecules, which are taken to land as such units with no barrier. Single Al(CH3)3 units are in equilibrium with larger molecules, which are taken to land as such units with no barrier.", "method": {"slab": "The slab was cut from the crystal at rev-vdW-DF2's lattice (a = 12.064, b = 4.085, c = 6.914 Å), and is 11.3 Å thick, with its lowest 70% of atoms held and Al and Cu outermost. That cell is monoclinic, with β = 124.9°. In rev-vdW-DF2 it had the lowest surface energy of 43 endings of 6 low-index faces that aren't polar, each in its smallest cell, at chemical potentials midway between those of the film's equilibria with its two neighbouring solids.", "dft": "Plane-wave PAW DFT in our DFT code. Each adsorbed fragment and each step was calculated alone on a slab about 11 to 14 Å wide. Learned potentials proposed poses and paths, and rev-vdW-DF2 gave the structures and the adsorbates' harmonic vibrations. r²SCAN+rVV10, optB88-vdW and RPBE are single points on those. optB88-vdW is close kin to rev-vdW-DF2, so their agreement shows little. RPBE has no dispersion, and can leave a molecule unbound on those structures, which acts as a false barrier to its landing, so its kinetics means little for bulky precursors.", "network": "The steps were listed by rule: the loss of each ligand, the scissions of small fragments, chosen transfers of H and of ligands, and the ways to volatile products. A step outside that list may be faster. A metal complex or silane that any of our cycles doses is taken only in the pose in which it lands, even where a step makes it on the face. Some have a form that is lower by 0.2 to about 2 eV, so such a step can be far too slow. A larger ligand breaks down only by the one or two routes that a rough search with the learned potential PET-MAD found easiest, and takes H in one order. That choice matters: for one Ru precursor, adding other cycles' carbon fragments cut the growth 7 to 600 times, and the precursor's own deposition thousands of times. The co-reactant by itself runs on all this cycle's steps, which depend on the precursor's ligands, so its own deposit, and whether growth counts as self-limited, can differ greatly between cycles on one face.", "rates": "Harmonic transition-state theory, on the adsorbates' own modes less a saddle's lowest, with those under 50 cm⁻¹ raised to that, and ideal gases with their full entropy. There's no tunnelling, and equivalent paths count once. Diffusion and a molecule's landing in its adsorbed state are assumed to have no barrier. An atom joins or leaves a solid, with no barrier, as a bare adatom. On a flat face a lone one usually lies well above the solid, so the last ligand may leave more easily at a real step or island. A metal atom can also do so with one of the face's O, as at a kink, and in a further run with one halogen. Either can give etching, which may or may not be real. Where DFT's layers of a compound film's own elements, or of Al or Zn, gather into islands, atoms also pass straight between those and the solids, which can speed etching as well as growth, though a step's values are a lone adatom's. Other atoms first have to leave theirs.", "simulation": "Our own mean-field rate equations, with 15 sites a nm² and nothing fitted to measurements, ran from the clean face for up to 100 cycles. Residues can go on building up for thousands, so even a growth that isn't marked as still changing may later fall, or stop. By-products never return, one with a metal, Si or B but no C or H leaves no faster than its vapour pressure in that functional allows (where it isn't also a reactant, and the calculated solids and 100 Pa of O2 can make it up; RPBE's is often many powers of ten above the others', and can give false etching), and the face keeps its structure. In a cycle, residues stay on top and block the face, and a solid that their chemical potentials favour is only noted. The precursor was also run by itself, on the steps that all its cycles on this face share, and once more with its metal's carbides, nitrides, oxides and phosphides free to grow and one atomic layer of the film within reach. Any carbon of its own can also become graphite, with no barrier, in a third such run, and in no other. In those three its own O, and its N except on a nitride, are crowded as its other fragments are. No other solid has a surface of its own, so the model can miss the growth of an oxide that ends a real window. The cycles ended sooner only where they repeated exactly, or were very slow to integrate. Any others are marked as still changing if their deposit varied by over 5% plus 0.005 atoms a nm² in the last 30, unless they swing. A swing's mean can depend on the time steps. The metal and each calculated compound of the film's two elements can grow, with no barrier to nucleation or to mixing, though a bare metal atom reaches a compound only through its pure solid, and one atomic layer of the earlier film can react in each cycle, or in the whole of a reactant's run by itself. Many windows rest on that depth. Bare foreign adatoms that are under 1e-20 a site name no solid, unless the face also holds islands of them, or bare carbon chains.", "crowding": "A fragment's binding weakens as in DFT's layers of it, or of one with the same two or more atoms other than H, and steeply beyond the densest, which a small cell can make too sharp for a large ligand. Any other, and NH3, is raised by the layer's spreading pressure times its van der Waals footprint, and if it's volatile by at most its binding. Any attraction in DFT's layers is left out, unless single atoms gather into islands. A gas with a calculated vapour pressure counts as volatile above 1e-4 Pa, a sharp switch that can itself start or stop the growth. Only this cycle's own layers lend their curves, so another cycle on this face may crowd the same fragment differently. A molecule that may lie on top of the layer takes almost no room, so one that evaporates slowly can pile up past a layer. A metal complex's saddle is raised as its reactants are, and any other by the mean of its two sides. There are no hydrogen bonds between unlike species, so NH3 and H2O are hindered too much. In 5678 of our rev-vdW-DF2 calculations of a fragment or a saddle in a layer of another, made after this rule was chosen, the mean rise was 0.52 eV, and 0.80 eV by this rule, whose mean error was 0.50 eV (77% of the rises' mean size). 40% of those layers were of O, CO, Cl or F, and 75% on pure metals. A full layer can jam, since a step's products need their whole size in it, which can give a false lack of growth. Growth can be very sensitive to those sizes: making one residue 7% smaller cut one cycle's a hundredfold, and giving fragments that differ only in H their own sizes, in place of one, moved some onsets by over 200 K, in several functionals alike. The model also assumes that H crowds only H, that bare metal atoms crowd only each other, that a co-reactant's own O, N, halogen, Si, B, Al or Zn species crowd only each other (but for O beside a halide or oxide precursor), and that all the rest crowd each other. In DFT's layers those groups do crowd each other. The assumption stands in for a real layer's defects and for reactions on top of it, so the groups' amounts can add up to more than a real face holds. One further run has a single group. Where a layer was calculated in two cells, and its lone fragment binds more strongly in the wider one than in the narrower, that gain is left out, as is any smaller repulsion."}, "checks_against_measurements": ["This model missed our pass mark against published processes (70% of each outcome right, and temperatures within 50 K, better than guessing their median and 75% in order). So did an earlier version, whose cases guided its changes. It ran at its own doses, on flat faces, and is fitted to no case, but wasn't built blind to any. Growth counted, self-limited or not, at any temperature that the paper tried, unless one foreign solid stayed favoured. The figures are rev-vdW-DF2's. Its new cases are too few for a pass. Of 6 processes that grew the metal, it grew it in 3, but all of those are just old cases with one more dose. In 6 that grew an oxide or a nitride, it grew no metal, but nothing else either. For 7 precursors, its temperatures of decomposition were a mean 219 K from the published ones (42% of the absolute temperature; +162 K with its sign), or 120 K (23%; +40 K) if their carbon can become graphite, against 85 K for guessing their median. Many of the published ones are only upper bounds, and one is disputed. On the old cases, which are no test of the changes, it grew the metal in 19 of the 24 that did (RPBE in 4, and rev-vdW-DF2 in 2 if every adsorbate crowds every other), and wrongly in 3 of the 11 that didn't. It was off by 78 K (16%; +58 K) in 18 lowest reported temperatures of growth, against 47 K for guessing, and by 267 K (50%; +255 K) in 8 of decomposition, or 126 K (24%; +37 K) with graphite, against 86 K. Temperatures outside 50 to 650 °C count as those ends, and without graphite 9 of the 15 precursors didn't decompose below 650 °C. Most of the processes that grew the metal burn the ligands of Ru, Rh or Ir, and none confirms the model's growth from a chloride, or of a silicide or an aluminide.", "The model also missed our pass mark on published processes for Co, Cu, Ni, Pt, W and four nitrides, with no silicide or aluminide among them. They were listed beforehand, but the model was then changed after runs on closely related cycles, and a few weren't calculated. In rev-vdW-DF2 it grew the metal in 13 of 15 that did (7 if every adsorbate crowds every other, and 4 in RPBE), though two of those were only a Cu precursor's own decomposition. The count stayed at 13 until more of nitrogen's steps were added, which made it 14, but that came after these results had been seen, so the gain is no test. It grew the metal in just 2 of 12 more that had been set aside as poorer tests. It grew a conducting nitride in 2 of 10 that did, and only from 450 °C. Of 28 that gave an oxide, another nitride or nothing, it wrongly grew the conductor in 11 (4 with that crowding), and nothing in 14. With O₂ or O₃ as the only co-reactant, all 12 processes of Co, Cu, Ni and W really gave oxides, but it gave the metal in 7. It was off by a mean 122 K (23% of the absolute temperature; +89 K with its sign) in 11 lowest reported temperatures of growth, most of all on the nitrides, against 79 K for guessing their median. In 11 temperatures of decomposition, many only bounds and none on Cu or Ni, it was off by 264 K (51%; +264 K), or 135 K (26%; +84 K) with graphite, against 66 K. Those figures count as 650 °C the 2 that didn't grow below that, and the 7 that didn't decompose (1 with graphite).", "Against the tabulated enthalpies of 26 whole reactions of 12 precursors (halides, carbonyls and RuO₄), for each molecule of precursor, the mean absolute error was 1.57 eV (47% of the mean size) in rev-vdW-DF2, 1.59 (47%) in r²SCAN+rVV10, 1.94 (57%) in optB88-vdW and 1.76 (52%) in RPBE. Every one was too far uphill in every method, so the methods' spread doesn't show this error. VASP repeated three of them in all but RPBE, and was a further 0.05 to 0.36 eV uphill (2% to 13% of the error). In rev-vdW-DF2, 93 differences between them of over 0.3 eV (5.1 on average) were 15% off, and 95% had the right sign. So rev-vdW-DF2 missed our pass mark (0.5 eV and 15%). For 3 that burn two precursors' ligands, the mean absolute error was 5.53 eV (8.9% of the mean size) in rev-vdW-DF2, 4.46 (7.1%) in r²SCAN+rVV10, 5.67 (9.1%) in optB88-vdW and 4.88 (7.8%) in RPBE. So rev-vdW-DF2 missed our pass mark (the same).", "Against 15 barriers of small molecules on Ru, Rh, Ir and NiAl, derived from measurements (three are those of functionals that match molecular beams, one of them RPBE), the mean absolute error was 0.41 eV (46% of the mean size) in rev-vdW-DF2, 0.50 (55%) in r²SCAN+rVV10, 0.35 (39%) in optB88-vdW and 0.16 (18%) in RPBE. On average rev-vdW-DF2 put the 7 from the gas 0.56 eV (77%) too low, the 5 splittings on the surface 0.29 eV (31%) too low and the 3 recombinations 0.28 eV (22%) too high. In rev-vdW-DF2, 29 differences between them of over 0.2 eV (0.87 on average) were 58% off, and 86% had the right sign. So rev-vdW-DF2 missed our pass mark (0.2 eV and 25%, with differences under 50% off and 85% right in sign). RPBE met it. Trends between faces are barely tested. No measured case had a halogen, a precursor or a large ligand, or was on Mo or a silicide.", "Against 9 binding energies of H, O and small molecules on Ru, Rh and Ir, derived from measurements, the mean absolute error was 0.33 eV (29% of the mean size) in rev-vdW-DF2, 0.49 (43%) in r²SCAN+rVV10, 0.33 (29%) in optB88-vdW and 0.29 (25%) in RPBE. In rev-vdW-DF2, all of them were too strong. RPBE's error is mostly that of NH₃ and two alkanes, which it binds too weakly or not at all. In rev-vdW-DF2, 7 differences between them of over 0.2 eV (0.61 on average) were 25% off, and 100% had the right sign. So rev-vdW-DF2 missed our pass mark (0.2 eV and 25%, with differences under 50% off and 85% right in sign). Trends between faces are barely tested. No measured case had a halogen, a precursor or a large ligand, or was on Mo or a compound."], "this_network": {"fragments": 85, "steps": {"with a saddle": 116}, "layers": 15}, "how_steps_are_given": "Each functional's list is the reaction energy and the barrier (electronic, in eV), and log10 of the rate constant per second at 200, 300 and 400 °C. All are for the bare face, and count from reactants that lie apart, so crowding changes them. A rate is the constant times each reactant's coverage, and a landing's is for one site at its dose's pressure. The bonds and the prefactor are rev-vdW-DF2's, and the prefactor goes with the electronic barrier at 300 °C. The lists of fastest steps rank only scissions, chosen transfers and desorption, and not additions or most other reverse steps, which may be faster.", "cycle": {"simulation": "rev-vdW-DF2's at 400 °C", "outcome": "the cycles deposit an excess of the co-reactant's metal, with solid C favoured; the co-reactant by itself, from the clean face, goes on depositing its own metal", "route": "A closed route for one unit of film, which doesn't run at any useful rate. It's pieced together from the commonest steps in any of that simulation's cycles, with a preference for taking up a co-reactant and for ordinary by-products.", "net": {"reaction": "1/2 [Cu(iPr-amd)]2(g) + 2 Al(CH3)3(g) → CuAl(s) + Al(iPr-amd)(CH3)2(g) + 1/2 CH2CCH2(g) + 5/2 CH4(g)", "electronic energy, and free energy at 200, 300 and 400 °C with each gas at 1 bar, in eV": {"rev-vdW-DF2": [-2.81, -3.31, -3.42, -3.52], "r²SCAN+rVV10": [-3.01, -3.51, -3.62, -3.72], "optB88-vdW": [-2.64, -3.15, -3.25, -3.35], "RPBE": [-2.7, -3.21, -3.31, -3.41]}, "agreement": "The functionals agree on the sign at 300 °C, where they differ by up to 0.37 eV, or 11% of its mean size.", "by_other_methods": {"about": "Enthalpy at 298 K, partly from measurement. The gases and the solid's free atoms are in each method, in Gaussians, with rev-vdW-DF2's vibrations. The atoms condense by their elements' measured enthalpies of sublimation (CRC Handbook, 2000), and a compound forms from its elements in rev-vdW-DF2. It has no spin–orbit coupling, whose lowering of a heavy atom would put deposition further downhill. No rate or simulation uses it. Against the tabulated enthalpies of 12 reductions of gaseous halides and oxides by H₂, the mean absolute error was 0.46 eV (20% of the mean size) in ωB97M-V, 0.55 (23%) in ωB97M(2) and 0.35 (15%) in CCSD(T). So ωB97M-V missed our pass mark (0.5 eV and 15%). On the 26 reactions by which the slabs' methods were checked, the mean absolute error was 0.72 eV (21% of the mean size) in ωB97M-V, 0.85 (25%) in ωB97M(2) and 0.32 (9.4%) in CCSD(T). On the 3 that burn ligands, the mean absolute error was 1.68 eV (2.7% of the mean size) in ωB97M-V, 1.68 (2.7%) in ωB97M(2) and 0.32 (2.1%) in CCSD(T) (on the 1 that gave a value). No scored case had Rh or Ir.", "enthalpy_at_25_°C_eV": {"ωB97M-V": -2.54, "ωB97M(2)": -2.22}}}, "doses": [{"dose": "[Cu(iPr-amd)]2", "sum": "Al(s) + 1/2 [Cu(iPr-amd)]2(g) + Al* → CuAl(s) + Al(iPr-amd)*", "steps": [{"step": "[Cu(iPr-amd)]2(g) → 2 Cu(iPr-amd)*", "times": "1/2", "rev-vdW-DF2": [-4.18, 0.0, 3.6, 3.6, 3.5], "r²SCAN+rVV10": [-4.56, 0.0, 3.6, 3.6, 3.5], "optB88-vdW": [-4.41, 0.0, 3.6, 3.6, 3.5], "RPBE": [-1.77, 0.0, 3.6, 3.6, 3.5]}, {"step": "Cu(iPr-amd)* → Cu* + iPr-amd*", "rev-vdW-DF2": [-0.21, 0.81, 3.8, 5.3, 6.4], "r²SCAN+rVV10": [0.0, 1.06, 1.2, 3.2, 4.6], "optB88-vdW": [-0.29, 0.73, 4.7, 6.0, 7.0], "RPBE": [-0.18, 0.96, 2.3, 4.0, 5.3], "bonds_at_the_saddle": "Cu–N 3.22 Å", "log10_prefactor": 12.5}, {"step": "Al(s) → Al*", "reaction_energy_eV": {"rev-vdW-DF2": 0.15, "r²SCAN+rVV10": 0.38, "optB88-vdW": 0.03, "RPBE": 0.23}}, {"step": "Al* + iPr-amd* → Al(iPr-amd)*", "rev-vdW-DF2": [0.44, 1.07, 1.5, 3.5, 4.9], "r²SCAN+rVV10": [0.37, 1.17, 0.4, 2.6, 4.1], "optB88-vdW": [0.51, 1.11, 1.1, 3.1, 4.6], "RPBE": [0.43, 1.29, -0.8, 1.5, 3.2], "bonds_at_the_saddle": "Al–N 2.53 Å", "log10_prefactor": 12.9}, {"step": "Cu* → Cu(s)", "reaction_energy_eV": {"rev-vdW-DF2": -0.56, "r²SCAN+rVV10": -0.84, "optB88-vdW": -0.5, "RPBE": -0.47}}, {"step": "4 Cu(s) + Al* → Cu4Al(s)", "times": "1/4", "reaction_energy_eV": {"rev-vdW-DF2": -0.73, "r²SCAN+rVV10": -0.99, "optB88-vdW": -0.61, "RPBE": -0.83}}, {"step": "1/3 Cu4Al(s) + Al* → 4/3 CuAl(s)", "times": "3/4", "reaction_energy_eV": {"rev-vdW-DF2": -0.55, "r²SCAN+rVV10": -0.81, "optB88-vdW": -0.44, "RPBE": -0.59}}]}, {"dose": "Al(CH3)3", "sum": "Al(iPr-amd)* + 2 Al(CH3)3(g) → Al(s) + Al(iPr-amd)(CH3)2(g) + Al* + 1/2 CH2CCH2(g) + 5/2 CH4(g)", "steps": [{"step": "Al(CH3)3(g) → Al(CH3)3*", "times": "2", "rev-vdW-DF2": [-1.25, 0.0, 5.0, 4.9, 4.9], "r²SCAN+rVV10": [-1.51, 0.0, 5.0, 4.9, 4.9], "optB88-vdW": [-1.26, 0.0, 5.0, 4.9, 4.9], "RPBE": [-0.37, 0.0, 2.8, 2.4, 2.1]}, {"step": "Al(CH3)3* → Al(CH3)2* + CH3*", "times": "2", "rev-vdW-DF2": [-0.28, 0.05, 12.3, 12.4, 12.4], "r²SCAN+rVV10": [-0.12, 0.11, 11.6, 11.9, 12.0], "optB88-vdW": [-0.32, 0.03, 12.5, 12.6, 12.6], "RPBE": [-0.28, 0.04, 12.4, 12.5, 12.6], "bonds_at_the_saddle": "Al–C 2.78 Å", "log10_prefactor": 12.8}, {"step": "Al(CH3)2* → Al(CH3)* + CH3*", "times": "2", "rev-vdW-DF2": [-0.18, 0.36, 9.6, 10.2, 10.7], "r²SCAN+rVV10": [0.06, 0.47, 8.4, 9.3, 9.9], "optB88-vdW": [-0.29, 0.32, 10.1, 10.7, 11.1], "RPBE": [-0.4, 0.3, 10.3, 10.8, 11.3], "bonds_at_the_saddle": "Al–C 3.56 Å", "log10_prefactor": 13.5}, {"step": "Al(iPr-amd)* + CH3* → Al(iPr-amd)(CH3)*", "rev-vdW-DF2": [-0.64, 0.53, 7.6, 8.7, 9.4], "r²SCAN+rVV10": [-0.79, 0.41, 8.9, 9.7, 10.2], "optB88-vdW": [-0.7, 0.55, 7.5, 8.5, 9.2], "RPBE": [-0.12, 0.07, 11.9, 11.7, 11.6], "bonds_at_the_saddle": "Al–C 2.93 Å", "log10_prefactor": 13.3}, {"step": "Al(iPr-amd)(CH3)* + CH3* → Al(iPr-amd)(CH3)2*", "rev-vdW-DF2": [0.97, 1.11, 1.8, 3.9, 5.3], "r²SCAN+rVV10": [1.0, 1.06, 1.7, 3.7, 5.0], "optB88-vdW": [0.95, 1.17, 1.1, 3.4, 5.0], "RPBE": [1.07, 1.07, 1.0, 3.1, 4.5], "bonds_at_the_saddle": "Al–C 2.52 Å", "log10_prefactor": 13.7}, {"step": "Al(iPr-amd)(CH3)2* → Al(iPr-amd)(CH3)2(g)", "rev-vdW-DF2": [1.24, 1.24, 9.1, 11.4, 12.9], "r²SCAN+rVV10": [1.31, 1.31, 8.4, 10.8, 12.4], "optB88-vdW": [1.5, 1.5, 6.4, 9.1, 11.0], "RPBE": [-1.12, 0.0, 13.0, 13.1, 13.1], "log10_prefactor": 22.3}, {"step": "CH3* → CH2* + H*", "times": "3/2", "rev-vdW-DF2": [0.47, 1.75, -4.9, -2.0, 0.1], "r²SCAN+rVV10": [0.65, 1.89, -6.4, -3.1, -0.9], "optB88-vdW": [0.37, 1.79, -5.3, -2.3, -0.1], "RPBE": [0.61, 1.88, -6.2, -3.0, -0.8], "bonds_at_the_saddle": "C–H 1.62 Å", "log10_prefactor": 13.5}, {"step": "CH2* → CH* + H*", "times": "3/2", "rev-vdW-DF2": [0.48, 1.59, -2.5, 0.2, 2.2], "r²SCAN+rVV10": [0.37, 1.44, -0.9, 1.6, 3.3], "optB88-vdW": [0.49, 1.7, -3.6, -0.7], "RPBE": [0.56, 1.73, -4.0, -1.0, 1.2], "bonds_at_the_saddle": "C–H 1.79 Å", "log10_prefactor": 14.2}, {"step": "CH* → C* + H*", "times": "1/2", "rev-vdW-DF2": [0.83, 1.92, -5.7, -2.4, 0.0], "r²SCAN+rVV10": [1.11, 2.23, -9.0, -5.0, -2.3], "optB88-vdW": [0.73, 1.89, -5.4, -2.1, 0.2], "RPBE": [0.84, 1.97, -6.2, -2.8, -0.3], "bonds_at_the_saddle": "C–H 1.81 Å", "log10_prefactor": 14.5}, {"step": "CH* + C* → CHC*", "times": "1/2", "rev-vdW-DF2": [-0.18, 1.57, -3.6, -0.7], "r²SCAN+rVV10": [-0.22, 1.63, -4.2, -1.2, 1.0], "optB88-vdW": [-0.17, 1.63, -4.2, -1.1, 1.0], "RPBE": [-0.3, 1.63, -4.2, -1.2, 0.9], "bonds_at_the_saddle": "C–C 2.07 Å", "log10_prefactor": 13.1}, {"step": "CHC* → C2* + H*", "times": "1/2", "rev-vdW-DF2": [0.29, 0.88, 4.1, 5.5, 6.5], "r²SCAN+rVV10": [0.19, 0.87, 4.2, 5.6, 6.6], "optB88-vdW": [0.25, 0.91, 3.8, 5.3, 6.3], "RPBE": [0.43, 1.13, 3.3, 4.6], "bonds_at_the_saddle": "C–H 1.77 Å", "log10_prefactor": 13.3}, {"step": "C2* + CH* → CHCC*", "times": "1/2", "rev-vdW-DF2": [-0.53, -1.8, 0.7, 2.5], "r²SCAN+rVV10": [-0.31, 1.68, -4.8, -1.7, 0.4], "optB88-vdW": [-0.52, 1.42, -2.1, 0.5, 2.3], "RPBE": [-0.58, 1.53, -3.3, -0.5, 1.5], "bonds_at_the_saddle": "C–C 1.93 Å", "log10_prefactor": 13.0}, {"step": "CHCC* + H* → CH2CC*", "times": "1/2", "rev-vdW-DF2": [-0.56, 0.68, 6.1, 7.3, 8.1], "r²SCAN+rVV10": [-0.63, 0.71, 5.7, 7.0, 7.9], "optB88-vdW": [-0.45, 0.74, 5.4, 6.7, 7.6], "RPBE": [-0.51, 0.66, 6.3, 7.5, 8.3], "bonds_at_the_saddle": "C–H 1.72 Å", "log10_prefactor": 13.2}, {"step": "CH2CC* + H* → CH2CCH*", "times": "1/2", "rev-vdW-DF2": [-0.57, 0.71, 5.9, 7.2, 8.1], "r²SCAN+rVV10": [-0.63, 0.69, 6.1, 7.4, 8.2], "optB88-vdW": [-0.53, 0.74, 5.6, 6.9, 7.8], "RPBE": [-0.64, 0.68, 6.2, 7.4, 8.3], "bonds_at_the_saddle": "C–H 1.71 Å", "log10_prefactor": 13.4}, {"step": "CH2CCH* + H* → CH2CCH2*", "times": "1/2", "rev-vdW-DF2": [-0.84, 0.84, 4.4, 5.9, 7.0], "r²SCAN+rVV10": [-0.89, 0.93, 3.5, 5.1, 6.3], "optB88-vdW": [-0.79, 0.9, 3.8, 5.4, 6.5], "RPBE": [-0.94, 0.84, 4.4, 5.9, 7.0], "bonds_at_the_saddle": "C–H 1.75 Å", "log10_prefactor": 13.3}, {"step": "CH2CCH2* → CH2CCH2(g)", "times": "1/2", "rev-vdW-DF2": [2.38, 2.38, -6.9, -2.6, 0.4], "r²SCAN+rVV10": [2.46, 2.46, -7.7, -3.3, -0.2], "optB88-vdW": [2.48, 2.48, -7.9, -3.4, -0.3], "RPBE": [1.61, 1.61, 4.3, 6.2], "log10_prefactor": 18.4}, {"step": "Al(CH3)* + H* → Al* + CH4*", "times": "5/2", "rev-vdW-DF2": [-0.07, 1.37, -1.8, 0.8, 2.5], "r²SCAN+rVV10": [-0.1, 1.28, -0.8, 1.6, 3.2], "optB88-vdW": [0.01, 1.5, -3.2, -0.4, 1.5], "RPBE": [-0.09, 1.44, -2.5, 0.1, 2.0], "bonds_at_the_saddle": "Al–C 2.23 Å, C–H 1.50 Å", "log10_prefactor": 12.8}, {"step": "Al* + CH3* → Al(CH3)*", "times": "1/2", "rev-vdW-DF2": [0.15, 0.54, 6.8, 7.8, 8.5], "r²SCAN+rVV10": [0.12, 0.55, 6.6, 7.7, 8.4], "optB88-vdW": [0.17, 0.56, 6.5, 7.6, 8.3], "RPBE": [-0.01, 0.62, 5.9, 7.0, 7.8], "bonds_at_the_saddle": "Al–C 3.16 Å", "log10_prefactor": 12.5}, {"step": "CH4* → CH4(g)", "times": "5/2", "rev-vdW-DF2": [0.13, 0.13, 11.1, 11.2, 11.2], "r²SCAN+rVV10": [0.14, 0.14, 11.0, 11.1, 11.1], "optB88-vdW": [0.17, 0.17, 10.8, 10.9, 10.9], "RPBE": [-0.05, 0.0, 13.0, 12.8, 12.6], "log10_prefactor": 12.3}, {"step": "Al* → Al(s)", "reaction_energy_eV": {"rev-vdW-DF2": -0.15, "r²SCAN+rVV10": -0.38, "optB88-vdW": -0.03, "RPBE": -0.23}}]}]}, "competing_reactions": {"fastest_steps_of_each_reactant_and_ligand": {"Cu(iPr-amd)*": [{"step": "Cu(iPr-amd)* → Cu* + iPr-amd*", "values": "as above"}, {"step": "Cu(iPr-amd)* → Cu(CH3CH(CH3)NC(CH2)NCH(CH3)CH3)* + H*", "rev-vdW-DF2": [0.15, 1.22, 1.8, 3.7, 5.1], "r²SCAN+rVV10": [0.27, 1.24, 1.6, 3.6, 4.9], "optB88-vdW": [0.04, 1.24, 1.6, 3.6, 4.9], "RPBE": [0.4, 1.6, -2.2, 0.4, 2.3], "bonds_at_the_saddle": "C–H 1.59 Å", "log10_prefactor": 14.5}, {"step": "Cu(iPr-amd)* + H* → Cu* + HiPr-amd*", "rev-vdW-DF2": [0.21, 1.36, -1.3, 1.2, 2.9], "r²SCAN+rVV10": [0.45, 1.39, -1.6, 0.9, 2.7], "optB88-vdW": [0.17, 1.49, -2.6, 0.1, 2.0], "RPBE": [0.45, 1.44, -2.1, 0.5, 2.4], "bonds_at_the_saddle": "Cu–N 2.07 Å, N–H 1.41 Å", "log10_prefactor": 13.2}, {"step": "Cu(iPr-amd)* → Cu(iPr-amd)(g)", "rev-vdW-DF2": [4.29, 4.29, -24.9, -17.2, -11.7], "r²SCAN+rVV10": [4.74, 4.74, -29.7, -21.1, -15.1], "optB88-vdW": [4.44, 4.44, -26.5, -18.5, -12.9], "RPBE": [2.65, 2.65, -7.5, -2.8, 0.5], "log10_prefactor": 20.6}], "Al(CH3)3*": [{"step": "Al(CH3)3* → Al(CH3)2* + CH3*", "values": "as above"}, {"step": "Al(CH3)3* → Al(CH3)3(g)", "rev-vdW-DF2": [1.25, 1.25, 5.7, 7.9, 9.4], "r²SCAN+rVV10": [1.51, 1.51, 2.9, 5.6, 7.4], "optB88-vdW": [1.26, 1.26, 5.6, 7.8, 9.3], "RPBE": [0.37, 0.37, 13.0, 13.1, 13.1], "log10_prefactor": 18.9}], "iPr-amd*": [{"step": "iPr-amd* → CH3CH(CH3)NCCH3* + CH3CH(CH3)N*", "rev-vdW-DF2": [0.15, 1.14, 1.1, 3.1, 4.5], "r²SCAN+rVV10": [0.15, 1.31, -0.7, 1.6, 3.2], "optB88-vdW": [0.06, 1.08, 1.8, 3.6, 5.0], "RPBE": [0.15, 1.43, -1.9, 0.6, 2.3], "bonds_at_the_saddle": "C–N 1.95 Å", "log10_prefactor": 13.1}, {"step": "iPr-amd* → CH3CH(CH3)NC(CH2)NCH(CH3)CH3* + H*", "rev-vdW-DF2": [0.36, 1.44, -0.1, 2.2, 3.8], "r²SCAN+rVV10": [0.39, 1.56, 1.1, 2.9], "optB88-vdW": [0.31, 1.43, 0.0, 2.2, 3.8], "RPBE": [0.72, 1.8, -3.9, -1.0, 1.1], "bonds_at_the_saddle": "C–H 1.87 Å", "log10_prefactor": 14.8}], "CH3*": [{"step": "CH3* → CH2* + H*", "values": "as above"}, {"step": "CH3* → CH3(g)", "rev-vdW-DF2": [2.46, 2.46, -9.4, -5.0, -2.0], "r²SCAN+rVV10": [2.31, 2.31, -7.8, -3.7, -0.9], "optB88-vdW": [2.5, 2.5, -9.7, -5.3, -2.2], "RPBE": [2.09, 2.09, -5.4, -1.8, 0.8], "log10_prefactor": 16.6}]}, "the_precursor_alone": {"about": "One dose and purge of the precursor on the clean face at 400 °C, in rev-vdW-DF2's simulation.", "gases_given_off_less_taken_up_per_nm2": {"H2(g)": 7.9, "CH3CH(CH3)NCHCH3(g)": 2.7, "[Cu(iPr-amd)]2(g)": -2.5, "CH3CCH(g)": 0.62, "CH2CCH2(g)": 0.22, "C2H2(g)": 0.12, "CH3CH(CH3)NCCH2(g)": 0.097}, "left_on_each_nm2": {"CHCN*": 2.5, "CH2C(CH2)N*": 1.7, "Al(iPr-amd)*": 1.5, "Cu*": 0.51, "C*": 0.44, "Al*": 0.33}, "one_of_its_routes": "26/5 CuAl(s) + [Cu(iPr-amd)]2(g) → 4/5 Cu9Al4(s) + 2 Al(iPr-amd)*", "steps": [{"step": "[Cu(iPr-amd)]2(g) → 2 Cu(iPr-amd)*", "values": "as above"}, {"step": "Cu(iPr-amd)* → Cu* + iPr-amd*", "times": "2", "values": "as above"}, {"step": "Cu* → Cu(s)", "times": "2", "values": "as above"}, {"step": "9/5 CuAl(s) → 1/5 Cu9Al4(s) + Al*", "times": "26/9", "reaction_energy_eV": {"rev-vdW-DF2": 0.4, "r²SCAN+rVV10": 0.63, "optB88-vdW": 0.31, "RPBE": 0.45}}, {"step": "Al* + iPr-amd* → Al(iPr-amd)*", "times": "2", "values": "as above"}, {"step": "9/4 Cu(s) + Al* → 1/4 Cu9Al4(s)", "times": "8/9", "reaction_energy_eV": {"rev-vdW-DF2": -0.84, "r²SCAN+rVV10": -1.13, "optB88-vdW": -0.69, "RPBE": -0.91}}]}, "by_thermodynamics": {"about": "Each reactant's most favourable overall reaction by itself or with the film, whatever its rate, among the calculated solids and this network's gases, by rev-vdW-DF2's free energy at 300 °C.", "[Cu(iPr-amd)]2": {"reaction": "134/5 CuAl(s) + [Cu(iPr-amd)]2(g) → 16/5 Cu9Al4(s) + 5/2 Al4C3(s) + 4 AlN(s) + 17/2 CH4(g)", "electronic energy, and free energy at 200, 300 and 400 °C with each gas at 1 bar, in eV": {"rev-vdW-DF2": [-16.46, -21.68, -22.56, -23.44], "r²SCAN+rVV10": [-18.46, -23.69, -24.56, -25.44], "optB88-vdW": [-18.21, -23.44, -24.31, -25.19], "RPBE": [-13.8, -19.03, -19.9, -20.79]}, "agreement": "The functionals agree on the sign at 300 °C, where they differ by up to 4.66 eV, or 20% of its mean size."}, "Al(CH3)3": {"reaction": "Al(CH3)3(g) → 1/4 Al4C3(s) + 9/4 CH4(g)", "electronic energy, and free energy at 200, 300 and 400 °C with each gas at 1 bar, in eV": {"rev-vdW-DF2": [-1.58, -1.92, -1.98, -2.05], "r²SCAN+rVV10": [-1.71, -2.04, -2.11, -2.17], "optB88-vdW": [-1.54, -1.87, -1.94, -2.01], "RPBE": [-1.28, -1.62, -1.69, -1.75]}, "agreement": "The functionals agree on the sign at 300 °C, where they differ by up to 0.42 eV, or 22% of its mean size."}}, "decomposition_in_the_gas": {"method": "Single points in Gaussian bases in our DFT code, on PBE0-D3(BJ) structures, for the single steps that a search with the learned potential OrbMol-v2 found likeliest. Saddles have transition-state theory's rates, and bonds that break without one a ceiling, from rejoining at every collision. The rates are for 10 Pa of the vapour in 100 Pa of N2, and are forward ones alone, so less is lost where the products rejoin. Surfaces, chains and routes of several steps aren't counted, and can be far faster. Against 5 measured rates of silanes' and aluminium alkyls' eliminations at high pressure, the rates were off by a mean factor of 18.1 in ωB97M-V, 19.8 in PBE0-D3(BJ) and 86.0 in r²SCAN-D4. As free-energy barriers, in ωB97M-V, 8 differences between them of over 0.2 eV (0.68 on average) were 29% off, and 100% had the right sign. So ωB97M-V missed our pass mark (tenfold, with differences under 50% off and 85% right in sign). No transition metal's rate was checked, nor the slowing at low pressure. These rates aren't in the simulation.", "[Cu(iPr-amd)]2": {"fastest_at_400_°C": "Cu(iPr-amd) → CuH + CH3CH(CH3)NC(CH3)NC(CH3)CH3", "doubts": ["These are the rates of the route through single Cu(iPr-amd) alone, and neither the vapour's rate nor a ceiling on it: at 300 °C it's mostly oligomers, which may decompose far faster by themselves."], "log10 of the calculated channels' forward rate per second at 200, 300 and 400 °C": {"ωB97M-V": [-9.6, -4.2, -0.9], "PBE0-D3(BJ)": [-11.1, -5.0, -1.5], "r²SCAN-D4": [-12.3, -6.6, -3.1], "ωB97M(2)": [-13.4, -6.9, -2.8]}, "notes_on_the_results": {"doubts": ["The splitting of Cu2(iPr-amd)2 isn't counted as decomposition. In ωB97M-V, under 0.1% of the formula units in 10 Pa are single Cu(iPr-amd) at 100 °C, and under 0.1% at 400 °C. The total lacks their reactions with each other, and the oligomers' own channels."]}}, "Al(CH3)3": {"fastest_at_400_°C": "Al(CH3)3 → Al(CH3)2 + CH3", "log10 of a ceiling on the calculated channels' forward rate per second at 200, 300 and 400 °C": {"ωB97M-V": [-21.6, -14.8, -9.9], "PBE0-D3(BJ)": [-18.9, -12.6, -8.1], "r²SCAN-D4": [-17.6, -11.4, -7.1], "ωB97M(2)": [-21.1, -14.3, -9.6], "CCSD(T)": [-20.3, -13.7, -9.0]}}}}, "simulated_growth": {"about": "Simulated every 25 °C. Growth is the metal's atoms a nm² in the last cycle, and counts from 0.15. It's unlimited, as in chemical vapour deposition, if it's over 30 or if a dose of the precursor by itself still deposits over a quarter as much after 200 to 1,900 s of it, on the shared steps, which lack any traps or routes that this cycle's add. That deposit may then still be changing, by tenfold or more. What one reactant deposits otherwise is named at about that share, and etching is a net loss of the metal. Such rates assume an endless supply of gas. Self-limited growth needn't be saturated, since the cycle may clear the residues that stop a reactant by itself. A window is where growth is self-limited, the metal's share of the deposit is within 9 at.% of the film's, the precursor doesn't go on depositing with its residues, and no foreign solid is named. One is named only if it's favoured at the end of every dose (in unlimited growth, of the precursor's), among the elements and the incomplete set of compounds, nearly all binary, that were calculated. The face also has to hold over one atom a nm² of each of its foreign elements, even if only in whole ligands, so a solid may be favoured within a window too. Of several, the one that gains most for each of its atoms is named, though another may be more stable. Where the cycles swing, and no solid passes that test in all of them, one that passes it in over half of them is named. All four functionals put every checked deposition from a halide, a carbonyl or RuO4 too far uphill, by about half of its enthalpy's mean size, so a lack of growth, or etching, may be false even where they agree.", "doubt": "Any metal from the precursor by itself grows at this compound face's rates, though it would soon cover the face, so such growth may be false. As the precursor lands, a ligand already lets go of much of its hold on the metal, so its binding includes that, and its first barriers aren't those of the whole molecule. Whether a search finds such a form is partly chance, and can make similar precursors' binding differ by over 2 eV. The precursor's carbon has no sink in the model's main runs, so any that stays shuts the face, and limits the growth by assumption. A lack of deposition by the precursor alone, or a window's upper end, is therefore no sign that it's stable. In the other limit, if its carbon can also become graphite with no barrier, which may be too easy, the precursor alone first goes on depositing at 525 °C in rev-vdW-DF2. Only bare C atoms and chains become graphite, so any other fragments can jam the face, and delay that by over 100 K. Near or below the simulated amounts of CH3*, DFT's layers rebuild the face or react, so their saturation is unsure, and a real face may go on reacting.", "rev-vdW-DF2": {"outcomes": {"50 to 75 °C": "no growth of CuAl", "100 to 275 °C": "no growth of CuAl, with solid C favoured", "300 to 350 °C": "no growth of CuAl, with solid C favoured; the co-reactant by itself, from the clean face, goes on depositing its own metal", "375 to 525 °C": "the cycles deposit an excess of the co-reactant's metal, with solid C favoured; the co-reactant by itself, from the clean face, goes on depositing its own metal", "550 to 625 °C": "unlimited growth, off the film's composition, with solid C favoured; the co-reactant by itself, from the clean face, goes on depositing its own metal", "650 °C": "unlimited growth, off the film's composition, with solid C favoured; a dose converts or removes nearly all of the main solid within reach, so the amounts may depend on that assumed depth; the co-reactant by itself, from the clean face, goes on depositing its own metal"}, "°C": [100, 150, 200, 250, 300, 350, 400], "Cu in a cycle": [0, 0, 0, 0, 0.085, 0, 0], "Al in a cycle": [0, 0, 0, 0, 0.066, 0.36, 3.6], "Cu from the precursor alone, with no sink for its carbon": [0, 0, 0, 0, 0, 0.0081, 0], "Cu from the precursor alone, if its residues can form solids, and its carbon graphite, with no barrier": [0, 0, 0, 0, 0, 0.0079, 0], "atoms from Al(CH3)3 alone, in one dose after a long exposure of the clean face": [0, 0, 0, 0, 0.31, 3.4, 25], "still_changing_in_the_last_cycle": "325 °C", "earlier_cycles_that_did_grow_where_the_last_doesn't,_if_ten_or_more": {"50 °C": 21, "75 °C": 12, "100 °C": 11, "325 °C": 48, "350 °C": 17}, "C left in broken ligands by its first dose": [3.1, 12, 12, 12, 12, 12, 11], "at_350_°C_where_the_cycles_give_no_growth": {"left_on_each_nm2": {"Al*": 8.4, "CHCN*": 4.8, "CHCC*": 0.61, "C*": 0.16}, "most_limiting_step": "The face is still slowly filling with C, of which the doses remove less than they bring."}}, "r²SCAN+rVV10": {"outcomes": {"50 to 125 °C": "no growth of CuAl", "150 to 250 °C": "no growth of CuAl, with solid C favoured", "275 to 300 °C": "no growth of CuAl, with solid C favoured; the co-reactant by itself, from the clean face, goes on depositing its own metal", "325 to 475 °C": "the cycles deposit an excess of the co-reactant's metal, with solid C favoured; the co-reactant by itself, from the clean face, goes on depositing its own metal", "500 to 525 °C": "the cycles deposit an excess of the co-reactant's metal, off the film's composition, with solid C favoured; the co-reactant by itself, from the clean face, goes on depositing its own metal", "550 to 650 °C": "unlimited growth, off the film's composition, with solid C favoured; the co-reactant by itself, from the clean face, goes on depositing its own metal"}, "°C": [100, 150, 200, 250, 300, 350, 400], "Cu in a cycle": [0.0083, 0, 0, 0, 0, 0, 0], "Al in a cycle": [0, 0, 0.0071, 0.016, 0.77, 8.7, 69], "Cu from the precursor alone, with no sink for its carbon": [0, 0, 0, 0, 0, 0, 0], "Cu from the precursor alone, if its residues can form solids, and its carbon graphite, with no barrier": [0, 0, 0, 0, 0, 0, 0], "atoms from Al(CH3)3 alone, in one dose after a long exposure of the clean face": [0, 0, 0, 0.043, 0.8, 9.1, 72], "still_changing_in_the_last_cycle": "75 and 225 °C", "where_the_layer_swings_from_cycle_to_cycle_so_that_the_last_ones'_mean_is_given": "525 to 550 °C", "C left in broken ligands by its first dose": [2.8, 11, 12, 14, 11, 12, 11], "at_300_°C_where_the_cycles_give_no_growth": {"left_on_each_nm2": {"Al*": 8.1, "CH2C(CH2)N*": 2.8, "CHCN*": 1.6}, "most_limiting_step": "The face is still slowly filling with N, of which the doses remove less than they bring."}}, "optB88-vdW": {"outcomes": {"50 to 125 °C": "no growth of CuAl", "150 to 300 °C": "no growth of CuAl, with solid C favoured", "325 to 375 °C": "no growth of CuAl, with solid C favoured; the co-reactant by itself, from the clean face, goes on depositing its own metal", "400 to 550 °C": "the cycles deposit an excess of the co-reactant's metal, with solid C favoured; the co-reactant by itself, from the clean face, goes on depositing its own metal", "575 to 650 °C": "unlimited growth, off the film's composition, with solid C favoured; the co-reactant by itself, from the clean face, goes on depositing its own metal"}, "°C": [100, 150, 200, 250, 300, 350, 400], "Cu in a cycle": [0, 0, 0, 0, 0.03, 0, 0], "Al in a cycle": [0, 0, 0, 0, 0.034, 0.28, 2.8], "Cu from the precursor alone, with no sink for its carbon": [0, 0, 0, 0, 0, 0, 0], "Cu from the precursor alone, if its residues can form solids, and its carbon graphite, with no barrier": [0, 0, 0, 0, 0, 0.0073, 0], "atoms from Al(CH3)3 alone, in one dose after a long exposure of the clean face": [0, 0, 0, 0, 0.09, 0.94, 7.9], "still_changing_in_the_last_cycle": "300 to 325 °C", "earlier_cycles_that_did_grow_where_the_last_doesn't,_if_ten_or_more": {"50 °C": 11, "75 °C": 11, "325 °C": 35, "350 °C": 17}, "C left in broken ligands by its first dose": [11, 12, 12, 12, 12, 12, 11], "at_375_°C_where_the_cycles_give_no_growth": {"left_on_each_nm2": {"Al*": 11, "CHCN*": 4.0, "CHCC*": 1.3, "C*": 0.22}, "most_limiting_step": "The face is still slowly filling with C, of which the doses remove less than they bring."}}, "RPBE": {"outcomes": {"50 to 125 °C": "no growth of CuAl", "150 to 275 °C": "no growth of CuAl, with solid C favoured", "300 to 325 °C": "no growth of CuAl, with solid C favoured; the co-reactant by itself, from the clean face, goes on depositing its own metal", "350 to 400 °C": "the cycles deposit an excess of the co-reactant's metal, with solid C favoured; the co-reactant by itself, from the clean face, goes on depositing its own metal", "425 to 475 °C": "the cycles deposit an excess of the co-reactant's metal, off the film's composition, with solid C favoured; the co-reactant by itself, from the clean face, goes on depositing its own metal", "500 °C": "unlimited growth, off the film's composition, with solid C favoured; the co-reactant by itself, from the clean face, goes on depositing its own metal", "525 to 575 °C": "the cycles deposit an excess of the co-reactant's metal, off the film's composition, with solid C favoured; the co-reactant by itself, from the clean face, goes on depositing its own metal", "600 °C": "the cycles deposit an excess of the co-reactant's metal, with solid C favoured; the co-reactant by itself, from the clean face, goes on depositing its own metal", "625 °C": "the cycles deposit an excess of the co-reactant's metal, off the film's composition, with solid C favoured; the co-reactant by itself, from the clean face, goes on depositing its own metal", "650 °C": "the cycles deposit an excess of the co-reactant's metal, off the film's composition, with solid C favoured; a dose converts or removes nearly all of the main solid within reach, so the amounts may depend on that assumed depth; the co-reactant by itself, from the clean face, goes on depositing its own metal"}, "°C": [100, 150, 200, 250, 300, 350, 400], "Cu in a cycle": [0.0098, 0.013, 0.018, 0.0052, 0, 0.0086, 0.0056], "Al in a cycle": [-0.01, 0, 0.0083, 0.013, 0.28, 3.4, 28], "Cu from the precursor alone, with no sink for its carbon": [0, 0, 0.023, 0, 0, 0, 0], "Cu from the precursor alone, if its residues can form solids, and its carbon graphite, with no barrier": [0, 0, 0.023, 0, 0, 0.013, 0.0054], "atoms from Al(CH3)3 alone, in one dose after a long exposure of the clean face": [0, 0, 0, 0.014, 0.28, 3.4, 29], "still_changing_in_the_last_cycle": "75 to 100, 200 and 250 to 275 °C", "earlier_cycles_that_did_grow_where_the_last_doesn't,_if_ten_or_more": {"100 °C": 23, "125 °C": 18, "150 °C": 23, "175 °C": 24, "200 °C": 18}, "where_the_layer_swings_from_cycle_to_cycle_so_that_the_last_ones'_mean_is_given": "650 °C", "C left in broken ligands by its first dose": [0, 0.014, 0.36, 4.1, 11, 11, 11], "at_325_°C_where_the_cycles_give_no_growth": {"left_on_each_nm2": {"Al*": 6.5, "CHCN*": 2.6, "C*": 0.93}, "most_limiting_step": "Cu(iPr-amd)* → Cu* + iPr-amd*, in the dose and purge of [Cu(iPr-amd)]2. Its barrier on the bare face is 0.96 eV. Made ten times faster both ways, it raises the growth a few cycles later from 0.013 to 0.036, the most of 2 tried that pile up no residue. Over the last 20 of 200 more cycles the mean growth is 0.023 with that haste, and 0.0081 without. It makes a bare adatom, which real growth may not need."}}, "rev-vdW-DF2, if every adsorbate crowds every other": {"50 to 175 °C": "no growth of CuAl", "200 to 300 °C": "no growth of CuAl, with solid C favoured", "325 to 450 °C": "no growth of CuAl, with solid C favoured; the co-reactant by itself, from the clean face, goes on depositing its own metal", "475 °C": "the cycles deposit an excess of the co-reactant's metal, with solid C favoured; the co-reactant by itself, from the clean face, goes on depositing its own metal", "500 to 600 °C": "the cycles deposit an excess of the co-reactant's metal, off the film's composition, with solid C favoured; the co-reactant by itself, from the clean face, goes on depositing its own metal", "625 to 650 °C": "unlimited growth, off the film's composition, with solid C favoured; the co-reactant by itself, from the clean face, goes on depositing its own metal"}}, "one_simulated_cycle": {"about": "Cycle 100 of rev-vdW-DF2's simulation at 400 °C, on each nm². Only the largest amounts are given.", "doses": [{"dose": "[Cu(iPr-amd)]2", "gases_given_off_less_taken_up": {}, "left_after_its_purge": {"Al*": 8.4, "CHCN*": 4.5, "CHCC*": 0.93}, "change_in_solids": {}}, {"dose": "Al(CH3)3", "gases_given_off_less_taken_up": {"CH3(g)": 11, "Al(CH3)3(g)": -3.6}, "left_after_its_purge": {"Al*": 8.4, "CHCN*": 4.5, "CHCC*": 0.93}, "change_in_solids": {"Al(s)": 3.6}}]}, "simulated_window_up_to_400_°C": {"rev-vdW-DF2": "none", "r²SCAN+rVV10": "none", "optB88-vdW": "none", "RPBE": "none", "agreement": "No functional has one.", "rev-vdW-DF2, if every adsorbate crowds every other": "none"}}